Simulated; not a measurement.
{"material": "amorphous Hf₀.₉Ca₀.₁O₁.₉ on 4H-SiC", "family": "amorphous insulators on GaN and silicon carbide", "design": {"channel": "4H-SiC", "host": "Hf", "guest": "Ca", "share": 0.1, "nitrogen": 0}, "what": "one cell of amorphous Hf₀.₉Ca₀.₁O₁.₉", "formula": "Ca3Hf31O65", "method": "Quenched from the melt with the learned potential PET-MAD, which also gave the vibrations, and relaxed with its cell in r²SCAN (our DFT code). The gap with vibrations is from one snapshot, so its difference from the gap at rest is noisy. A gap is at Γ. It passes over one filled level for every 20 anions, and up to as many empty ones that are spread over fewer than ten atoms. The optical permittivity is from r²SCAN in VASP.", "check_against_measurements": {"summary": "Barriers for holes were compared with 18 photoemission values from three groups, mostly of simple oxides on GaN. A change of insulator within one group's values was 0.63 eV off, against 1.03 eV for predicting no change, but among the metal oxides alone it was hardly better than predicting no change. Barriers for electrons failed the same check (1.6 eV off, no better than no change), and oxynitrides, the interface's own dipole and the other properties are unchecked.", "properties": {"barrier for holes": {"bar": "missed, with an error in a change of 0.63 eV, where 0.5 was allowed and predicting no change gives 1.03", "least_change_taken_as_resolved": "0.65 eV"}}, "failed": {"barrier for electrons": "an error in a change of 1.63 eV, against a bar of 0.50 and 1.60 for predicting no change"}}, "known_limit": "Against 12 measured cases on GaN and SiC, ten of this method's conduction edges were within about 0.8 eV, as often high as low. MgO's was about 3 eV too low, and that of an oxide of Al and Ti 1.5 eV too high. So a change in the barrier for electrons between insulators was no better than predicting none.", "caveats": ["By our own rule, a cell is partly crystallised if its cations' strongest Bragg peak is over half a perfect crystal's. Glassy ones have 0.15 to 0.4 of it, and some lie between.", "The hybrid's gaps of these glasses can miss those of real films by about 2 eV either way. Silica's is 9.9 eV against a measured 8.9 (Afanas'ev and Stesmans, 2000), and MgO's barriers on GaN are 2.3 eV for holes and 0.1 for electrons, against a measured 1.2 and 2.8 (Supardan and colleagues, 2019)."], "quench_ps": 14.1, "partly_crystallised": false, "density_g_cm3": 8.757, "optical_permittivity_zz": 4.132, "gap_ev": {"r2scan": 4.69, "hse06": 5.815, "dielectric_dependent_pbe0": 6.504, "dielectric_dependent_pbe0_with_vibrations": 6.082}, "cations": {"Ca": {"anions_around": 6.0, "median_bond_angstrom": 2.398}, "Hf": {"anions_around": 6.484, "median_bond_angstrom": 2.104}}, "largest_force_left_ev_angstrom": 0.022, "structure_from_learned_potential": {"lattice_angstrom": [[10.838, 0.0, 0.0], [0.0, 10.838, 0.0], [0.0, 0.0, 10.838]], "sites_fractional": [["Ca", 0.6925, 0.4061, 0.6194], ["O", 0.7812, 0.7347, 0.2027], ["O", 0.6719, 0.2376, 0.9135], ["O", 0.6187, 0.6451, 0.6602], ["Hf", 0.2566, 0.5787, 0.2994], ["Hf", 0.2399, 0.3345, 0.0255], ["Hf", 0.0003, 0.4009, 0.4279], ["Hf", 0.9938, 0.6289, 0.6808], ["O", 0.352, 0.5561, 0.5675], ["O", 0.3452, 0.4597, 0.9438], ["O", 0.4825, 0.2401, 0.415], ["Hf", 0.8182, 0.6381, 0.3762], ["O", 0.8118, 0.016, 0.7481], ["O", 0.8852, 0.2921, 0.7694], ["O", 0.3914, 0.4439, 0.3061], ["Hf", 0.849, 0.909, 0.2149], ["Hf", 0.3564, 0.3716, 0.4985], ["O", 0.6695, 0.5417, 0.2735], ["Hf", 0.3984, 0.0706, 0.0342], ["O", 0.8274, 0.5339, 0.0485], ["O", 0.0808, 0.0553, 0.0028], ["O", 0.1819, 0.4703, 0.422], ["O", 0.8982, 0.5532, 0.8197], ["O", 0.4092, 0.6961, 0.3489], ["Hf", 0.3504, 0.1126, 0.3072], ["Hf", 0.673, 0.1818, 0.1052], ["O", 0.3236, 0.962, 0.1673], ["O", 0.4524, 0.342, 0.6786], ["Hf", 0.0642, 0.3037, 0.7214], ["Hf", 0.9909, 0.4715, 0.1343], ["Ca", 0.2542, 0.6428, 0.959], ["O", 0.8367, 0.2958, 0.0725], ["O", 0.1659, 0.7612, 0.2608], ["O", 0.5287, 0.5874, 0.9765], ["Hf", 0.1386, 0.9034, 0.1308], ["Hf", 0.8716, 0.1045, 0.5988], ["O", 0.1618, 0.6119, 0.7723], ["Hf", 0.9824, 0.1725, 0.1206], ["O", 0.9573, 0.8419, 0.0743], ["O", 0.9807, 0.8003, 0.8046], ["Hf", 0.2712, 0.6974, 0.6591], ["O", 0.5403, 0.7713, 0.1389], ["O", 0.4795, 0.9992, 0.3929], ["O", 0.4128, 0.2383, 0.9406], ["O", 0.267, 0.1895, 0.1371], ["Hf", 0.8131, 0.3905, 0.9068], ["Hf", 0.5097, 0.6416, 0.5056], ["O", 0.6468, 0.7493, 0.423], ["O", 0.8287, 0.4613, 0.455], ["O", 0.3934, 0.7385, 0.8122], ["O", 0.3217, 0.0734, 0.6206], ["O", 0.763, 0.9955, 0.4951], ["Hf", 0.1075, 0.9487, 0.8386], ["O", 0.1856, 0.8383, 0.9692], ["O", 0.6973, 0.2387, 0.2888], ["Hf", 0.658, 0.6328, 0.1069], ["Hf", 0.5698, 0.3854, 0.2992], ["O", 0.5816, 0.0315, 0.0017], ["O", 0.1983, 0.4845, 0.1504], ["O", 0.2204, 0.9895, 0.3977], ["O", 0.2276, 0.2883, 0.6187], ["O", 0.9194, 0.8121, 0.3625], ["O", 0.218, 0.8761, 0.7079], ["O", 0.825, 0.069, 0.1018], ["O", 0.9764, 0.557, 0.2996], ["O", 0.1991, 0.2854, 0.847], ["Hf", 0.4064, 0.931, 0.718], ["O", 0.0171, 0.0121, 0.2392], ["Hf", 0.5764, 0.6957, 0.8301], ["Ca", 0.7399, 0.8321, 0.6146], ["O", 0.0029, 0.2364, 0.5327], ["Hf", 0.5344, 0.842, 0.3017], ["O", 0.0513, 0.6078, 0.025], ["Hf", 0.6564, 0.0592, 0.8339], ["O", 0.4232, 0.8011, 0.5815], ["O", 0.5538, 0.4616, 0.4757], ["O", 0.724, 0.7304, 0.9438], ["Hf", 0.3514, 0.2116, 0.7509], ["O", 0.2453, 0.2286, 0.4027], ["O", 0.0707, 0.1073, 0.7217], ["Hf", 0.5188, 0.3993, 0.9322], ["O", 0.4959, 0.1529, 0.1824], ["O", 0.0022, 0.308, 0.2605], ["O", 0.5906, 0.88, 0.7782], ["O", 0.0138, 0.9895, 0.5232], ["O", 0.7251, 0.2121, 0.5533], ["O", 0.6622, 0.462, 0.829], ["O", 0.8656, 0.6808, 0.5583], ["Hf", 0.9122, 0.7027, 0.9546], ["O", 0.5853, 0.3752, 0.1032], ["O", 0.5149, 0.0968, 0.7328], ["Hf", 0.163, 0.1126, 0.5306], ["O", 0.1243, 0.7165, 0.54], ["O", 0.6777, 0.9734, 0.2691], ["Hf", 0.0881, 0.8514, 0.4197], ["O", 0.3182, 0.0254, 0.8673], ["O", 0.0519, 0.3295, 0.0194], ["Hf", 0.6384, 0.1107, 0.4131], ["O", 0.028, 0.4583, 0.6176]]}, "structure_after_r2scan": {"lattice_angstrom": [[10.842, 0.131, -0.164], [0.131, 10.639, 0.055], [-0.164, 0.055, 11.008]], "sites_fractional": [["Ca", 0.7083, 0.4162, 0.6197], ["O", 0.7862, 0.7326, 0.1963], ["O", 0.6682, 0.236, 0.9188], ["O", 0.6223, 0.6427, 0.6533], ["Hf", 0.2516, 0.5756, 0.3007], ["Hf", 0.2354, 0.329, 0.0272], ["Hf", 0.9991, 0.4017, 0.4249], ["Hf", 0.9932, 0.6359, 0.6798], ["O", 0.3524, 0.5606, 0.5511], ["O", 0.3462, 0.4578, 0.9676], ["O", 0.4842, 0.2414, 0.4143], ["Hf", 0.8135, 0.6438, 0.3742], ["O", 0.806, 0.017, 0.7472], ["O", 0.8827, 0.2952, 0.7682], ["O", 0.3912, 0.4459, 0.3089], ["Hf", 0.8457, 0.9076, 0.2104], ["Hf", 0.3579, 0.3705, 0.5024], ["O", 0.6669, 0.5459, 0.2705], ["Hf", 0.4, 0.0618, 0.0399], ["O", 0.8324, 0.5331, 0.0439], ["O", 0.0782, 0.0537, 0.0034], ["O", 0.1786, 0.4703, 0.4233], ["O", 0.9002, 0.5556, 0.8157], ["O", 0.4042, 0.7015, 0.3407], ["Hf", 0.352, 0.1161, 0.3106], ["Hf", 0.6725, 0.1736, 0.1151], ["O", 0.347, 0.9486, 0.1836], ["O", 0.4453, 0.3433, 0.6804], ["Hf", 0.061, 0.3105, 0.7188], ["Hf", 0.9949, 0.4726, 0.1374], ["Ca", 0.2576, 0.6433, 0.9454], ["O", 0.8322, 0.2915, 0.075], ["O", 0.1622, 0.7603, 0.263], ["O", 0.53, 0.5868, 0.9753], ["Hf", 0.1356, 0.898, 0.1309], ["Hf", 0.8718, 0.1045, 0.6024], ["O", 0.1685, 0.6026, 0.7615], ["Hf", 0.9815, 0.1709, 0.1206], ["O", 0.9631, 0.8369, 0.0763], ["O", 0.99, 0.8012, 0.8087], ["Hf", 0.2715, 0.6951, 0.6519], ["O", 0.5471, 0.7755, 0.1314], ["O", 0.4855, 0.0012, 0.3963], ["O", 0.408, 0.2343, 0.9461], ["O", 0.259, 0.1763, 0.1384], ["Hf", 0.8136, 0.3864, 0.9098], ["Hf", 0.5111, 0.6479, 0.4998], ["O", 0.6392, 0.7553, 0.4134], ["O", 0.8271, 0.4647, 0.4486], ["O", 0.3996, 0.7275, 0.8039], ["O", 0.3209, 0.0734, 0.6264], ["O", 0.7693, 0.9941, 0.4945], ["Hf", 0.1169, 0.953, 0.8409], ["O", 0.1989, 0.8407, 0.9771], ["O", 0.6991, 0.2401, 0.291], ["Hf", 0.6613, 0.6318, 0.1036], ["Hf", 0.571, 0.3892, 0.3032], ["O", 0.5795, 0.0263, 0.0064], ["O", 0.1924, 0.472, 0.1599], ["O", 0.2215, 0.9925, 0.3985], ["O", 0.2231, 0.2906, 0.6204], ["O", 0.9142, 0.8162, 0.3627], ["O", 0.2207, 0.8727, 0.713], ["O", 0.8278, 0.0628, 0.0913], ["O", 0.9729, 0.559, 0.2983], ["O", 0.1959, 0.295, 0.8475], ["Hf", 0.4075, 0.9265, 0.7224], ["O", 0.0169, 0.0075, 0.2408], ["Hf", 0.5841, 0.682, 0.8257], ["Ca", 0.7278, 0.834, 0.611], ["O", 1.0, 0.2385, 0.5338], ["Hf", 0.5087, 0.8461, 0.2856], ["O", 0.0574, 0.6039, 0.0206], ["Hf", 0.6568, 0.054, 0.8424], ["O", 0.4213, 0.8035, 0.5803], ["O", 0.56, 0.4639, 0.4762], ["O", 0.7263, 0.7303, 0.9413], ["Hf", 0.3477, 0.213, 0.7553], ["O", 0.2473, 0.2319, 0.4076], ["O", 0.0714, 0.1094, 0.7234], ["Hf", 0.5192, 0.3949, 0.9412], ["O", 0.4906, 0.1573, 0.1816], ["O", 0.0023, 0.3056, 0.2605], ["O", 0.5919, 0.8741, 0.7802], ["O", 0.0171, 0.9926, 0.5241], ["O", 0.727, 0.2161, 0.5508], ["O", 0.6592, 0.4656, 0.8331], ["O", 0.8615, 0.6854, 0.5571], ["Hf", 0.9155, 0.7021, 0.9505], ["O", 0.587, 0.3741, 0.1081], ["O", 0.5129, 0.0966, 0.7439], ["Hf", 0.1641, 0.1152, 0.531], ["O", 0.12, 0.7241, 0.5396], ["O", 0.6786, 0.9882, 0.2582], ["Hf", 0.0839, 0.859, 0.4151], ["O", 0.3161, 0.0243, 0.8699], ["O", 0.0454, 0.3279, 0.0194], ["Hf", 0.6421, 0.1096, 0.4119], ["O", 0.0203, 0.4639, 0.6119]]}, "run_times": ["r²SCAN and HSE06 on the channel's crystal in our DFT code (8 atoms): 8 s on 16 vCPUs (Intel Xeon).", "melt, quench and vibrations of the glass with PET-MAD, 6 runs (99 atoms): 1,165 to 2,119 s each on 4 vCPUs (AMD EPYC, Intel Xeon).", "r²SCAN relaxation of the glass in our DFT code, 6 runs (99 atoms): 106 to 568 s each on 16 vCPUs (AMD EPYC, Intel Xeon).", "levels of the glass in our DFT code, once with HSE06 and twice with dielectric-dependent PBE0, 6 runs (99 atoms): 459 to 1,024 s each on 16 vCPUs (AMD EPYC, Intel Xeon).", "melt and quench of the insulator on the channel with PET-MAD, 10 runs (273 atoms): 563 to 1,640 s each on 16 vCPUs (AMD EPYC, Intel Xeon).", "r²SCAN relaxation of the stack in our DFT code, 10 runs (369 atoms): 246 to 694 s each on 16 vCPUs (AMD EPYC, Intel Xeon)."]}